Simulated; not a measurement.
{"formula": "TiVMn2", "space_group": "P4/mmm", "property": "optical response and colour of a metal", "method": {"name": "r²SCAN", "program": "dft", "known_error": "In our tests on 21 metals, its reflectance near 633 nm missed the measured one by 4 percentage points in the median, but by 19 to 28 in copper, TiN and AuAl₂, and in an earlier test by 38 in VN."}, "notes": ["The spectrum is that of independent particles, without local fields or spin–orbit coupling. The free electrons' damping isn't calculated, but taken as 0.1 eV. The transitions between bands are smeared by 0.1 eV, and their lifetimes, which would smooth peaks and dips, are left out.", "A reflectance is a flat surface's at normal incidence, and the colour is that of its mirror reflection in daylight. They and ε are means over polarisations. The film is free-standing and has that mean ε, and the sunlight is AM1.5G. The sphere is far smaller than the wavelength, and a value for a range is a mean over photon energy. The dip is the lowest clear local minimum from 390 to 750 nm, and its place is only rough.", "These are the figures of the magnetic order that is given, and can change much with that order. The plasma energy and colour can be far off if the moments are false.", "The lowest plasmon is taken as the first energy at which ε₁ rises through zero with an ε₂ under 2, or under 5 if that zero is sharp. The strongest peak of energy loss can lie far higher. Over 8 eV ε₁ often grazes zero, so the plasmon can be many eV wide, and another zero could have counted. Its energy hasn't been tested against measurement.", "The remaining notes are on the crystal's structure and ground state.", "r²SCAN can give a metal moments that are too large, or that the real one lacks, and can choose the wrong order."], "structure": {"cell": {"a": 2.973, "c": 6.077}, "sites": [["Ti", "1a", 0, 0, 0], ["V", "1b", 0, 0, 0.5], ["Mn", "2h", 0.5, 0.5, 0.2622]], "relaxed_in": "r²SCAN", "starting_structure": "a calculated one from the Open Quantum Materials Database"}, "values": {"unscreened_plasma_energy_of_free_electrons_eV": 4.75, "least_unscreened_plasma_energy_over_polarisations_eV": 4.6, "polarisation_of_plasmon_and_onset": "none, as they are those of the mean ε", "lowest_plasmon_eV": 9.86, "interband_onset_eV": null, "reflectance_percent": {"450 nm": 47, "550 nm": 46, "633 nm": 48, "650 nm": 49}, "permittivity_at_633_nm": {"ε1": 3.8, "ε2": 17}, "dip_in_reflectance": {"wavelength_nm": 520, "reflectance_percent": 46}, "interband_ε2": {"0.5 eV": 50, "0.75 eV": 40, "1 eV": 34, "1.25 eV": 26, "1.5 eV": 22, "2 eV": 17, "3 eV": 21, "5 eV": 9.9}, "colour_CIELAB": {"L*": 74, "a*": 2, "b*": -1, "C*": 2}, "sunlight_absorbed_by_an_opaque_piece_percent": 44, "daylight_through_a_10_nm_film_percent": 26, "width_of_hyperbolic_range_eV": 0.0, "absorption_of_a_small_sphere_in_water_um2_per_um3": {"400 to 700 nm": 11, "700 to 1350 nm": 5.8}, "mean_interband_ε2_from_800_to_2500_nm": 34}, "ground_state": {"method": "r²SCAN", "program": "dft", "energy_above_hull_meV_per_atom": 6, "magnetic_order": "ferrimagnetic"}, "notes_on_the_results": {"notes": ["The free electrons' plasma energy is 4.75 eV (4.8 across c and 4.6 along c). The mean ε₁ first rises through zero at 1.66 eV, but with an ε₂ of 20 that is too damped to count as a plasmon. The lowest zero that is sharp, or has little loss, is the plasmon at 9.86 eV.", "Up to 8 eV, the mean ε₂ of the transitions between bands has local peaks of 25 at 3.7 eV and 4.4 at 7.5 eV. It is already over 1 at 0.3 eV, the lowest energy that is looked at, so no onset is given. A clear window, in which it stays under 1 just above the plasmon, is looked for only where the plasmon lies under 5 eV.", "The absorption of a small sphere of it in water has no strong, clear peak between 0.5 and 5 eV, but rises to 43 μm² per μm³ by 5 eV. The sphere's plasmon needs ε₁ near −3.5 and a small ε₂.", "From 0.97 eV to 1.10 eV, ε₁ is negative for one polarisation and positive for another, and that is the widest of several such stretches. But to count as hyperbolic it has to be larger in size than ε₂ in both, and no such range is 0.05 eV wide. Within that stretch it comes nearest at 1.04 eV, where ε is −13 + 36i across c and 1.6 + 35i along c."]}, "run_times": {"this_property": ["r²SCAN single point with independent-particle optics (4 atoms, 3,872 k-points, 38 empty bands, spin-polarised): 34 min on 4 vCPUs (AMD EPYC)."]}}